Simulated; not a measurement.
{"material": "amorphous SiO₂/largely crystalline HfO₂ with an oxide layer of 50% Mg and 50% Rb", "family": "dipole layers between amorphous silica and largely crystalline hafnia", "design": {"dopant": "Rb", "codopant": "Mg", "share": 50}, "added_cations_1e14_per_cm2": {"Mg": 3.63, "Rb": 3.63}, "method": "Learned potentials made this structure. NEP89 quenched the two films, and PET-MAD relaxed them, and then, with every mass set to 25 u, melted the middle of the stack at 5000 K, held it at 3200 K for 4.5 ps, cooled it to 1400 K in 9 ps and then to 100 K, and relaxed it. r²SCAN at 500 eV (PAW, Γ point, dipole correction) then relaxed it for up to 12 steps, towards 0.12 eV/Å. Atoms tagged 0 stayed where the potentials put them, and those tagged 2 moved as one body. The undoped stacks' and crystalline oxides' values were calculated beforehand in the DFT code, with the same PAW files. A threshold shift is the vacuum step of a blank, which is the same stack with a layer of HfO₂, less this stack's.", "check_against_measurements": "This method missed its check: for six elements, differences between mean shifts were 0.32 V off, where 0.25 was allowed and predicting no change gives 0.44. That supports a large change's direction, and not its size. The other quantities are unchecked. No measured shift was compared for Rb.", "limits": "There is no silicon channel, gate metal or fixed charge, and the layer was put at the interface by hand. The potentials have no explicit long-range electrostatics. PET-MAD's energies favour large dipoles more than r²SCAN's do, so it probably exaggerates differences between layers. The slab's free faces can set its gap. The melt's height is fixed by an assumed volume for each oxide, which the added thickness mostly repeats.", "note": "This is one small glass. Its step scatters from glass to glass by 0.6 to 1.2 V, depending on the layer, so only the mean of many is a prediction. A state's shares are as the DFT code divides it among the atoms, and another division would give other shares.", "zero_of_the_shifts": "The blank only adds HfO₂ to HfO₂, which should shift nothing, yet its vacuum step lies 0.26 ± 0.05 V from that of the stack with no layer, for an unknown cause. So the zero of these shifts is unsure by about that much, and those from the blank were mostly more negative than the measured ones.", "threshold_shift_of_all_cells_V": {"mean": -1.329, "standard_error": 0.092, "cells": 126, "mean_from_the_stack_with_no_layer": -1.071}, "r2SCAN": {"vacuum_step_hafnia_less_silica_eV": -0.454, "slab_gap_eV": 4.159, "highest_filled_state_shares": {"O": 0.93, "Si": 0.05, "Hf": 0.0, "Rb": 0.01, "Mg": 0.01}, "lowest_empty_state_shares": {"O": 0.55, "Si": 0.16, "Hf": 0.14, "Rb": 0.07, "Mg": 0.09}, "threshold_shift_V": -1.105, "largest_force_left_eV_per_angstrom": 0.072, "dopants": {"Mg": {"effective_coordination_number": 4.16, "oxygen_bond_angstrom": 2.012, "share_of_its_oxygens_on_Si": 0.79, "share_of_its_oxygens_on_Hf": 0.29}, "Rb": {"effective_coordination_number": 5.68, "oxygen_bond_angstrom": 2.913, "share_of_its_oxygens_on_Si": 0.85, "share_of_its_oxygens_on_Hf": 0.25}}, "Si_O_Si_bridges": 42, "oxygens_on_one_Si": 12, "O_O_bonds": 0}, "structure_from_the_learned_potentials": {"cell_angstrom": [10.5, 10.5, 29.0], "elements": "O O Si O O O O Si Si O O Si O O O Si O O Si Si Si O O Si O O O Si O O Si Si O O O O O Si Si O O O Si Si O O Si O O Si O O O O O O O O O Si O Si Si O O O O Si Si O O Si O Hf O Hf O Hf Hf O O Hf Hf O O O O Hf O O O O O O O Hf O Hf O Hf O Hf O O Hf O O Hf O O O Hf O Hf O O O O O Hf O O O Hf O O O O Hf Hf O Hf Hf Hf O O O Hf O O O O O Hf Rb Mg Rb Rb O Mg Rb O O Mg O Mg O O", "tags": "01110100010100111001001000001100110001001010111011101010000110101111011111221112112122221122211211111212211122222222111112111212122112122221122211111111111111", "positions_angstrom": [[2.293, 9.936, 7.383], [7.957, 0.433, 9.977], [9.154, 5.464, 13.255], [10.429, 5.098, 12.253], [10.026, 10.475, 7.588], [6.807, 8.737, 12.526], [7.614, 9.796, 6.28], [3.198, 8.731, 6.789], [0.568, 2.601, 8.856], [3.913, 1.793, 12.9], [9.346, 1.275, 5.492], [5.602, 8.279, 13.661], [1.461, 1.271, 8.864], [9.196, 4.045, 5.623], [5.743, 3.33, 11.945], [6.614, 5.94, 9.977], [7.572, 7.196, 10.479], [6.15, 9.936, 8.435], [1.002, 10.329, 8.283], [7.299, 3.708, 11.604], [3.392, 6.002, 7.665], [3.493, 7.612, 7.942], [7.85, 4.566, 12.84], [0.441, 7.893, 5.989], [5.853, 1.203, 6.474], [0.282, 7.858, 7.63], [1.754, 5.787, 7.732], [6.083, 5.442, 6.931], [9.443, 8.806, 11.437], [5.415, 0.721, 10.91], [0.398, 6.431, 8.441], [9.341, 2.633, 6.412], [7.454, 4.529, 10.212], [3.765, 2.779, 10.362], [2.081, 8.043, 5.717], [0.166, 2.857, 7.314], [4.703, 9.292, 6.307], [2.996, 4.097, 9.894], [6.062, 10.117, 6.819], [10.09, 9.16, 5.407], [4.782, 5.103, 14.883], [6.029, 2.026, 8.934], [4.688, 3.965, 16.026], [9.2, 10.286, 6.183], [0.837, 9.479, 9.68], [1.489, 3.768, 9.408], [0.338, 9.682, 11.253], [9.614, 5.577, 7.845], [10.203, 0.696, 11.444], [4.632, 2.095, 11.566], [9.696, 2.502, 9.686], [6.267, 6.156, 8.374], [8.627, 6.994, 13.001], [4.55, 5.86, 6.464], [1.571, 9.569, 12.246], [10.116, 6.56, 5.477], [7.469, 5.895, 6.157], [5.995, 3.833, 6.934], [8.076, 2.392, 7.392], [6.395, 0.606, 9.606], [2.609, 5.043, 11.198], [9.087, 5.544, 6.268], [9.016, 1.453, 10.694], [3.85, 4.76, 8.635], [1.727, 6.931, 12.622], [3.19, 3.37, 16.21], [5.3, 5.87, 10.844], [1.19, 5.918, 11.547], [6.465, 2.39, 7.417], [8.091, 2.303, 11.7], [0.611, 6.45, 10.05], [8.106, 7.975, 11.82], [4.983, 4.836, 17.509], [8.204, 0.56, 19.442], [4.658, 0.433, 21.583], [8.15, 1.695, 23.162], [2.889, 9.772, 19.967], [1.111, 5.96, 19.405], [2.69, 3.153, 18.205], [6.396, 2.846, 23.591], [9.344, 5.443, 14.827], [6.35, 8.562, 18.313], [9.896, 4.281, 22.06], [1.012, 2.028, 17.86], [4.657, 5.683, 21.578], [9.903, 0.404, 23.536], [1.146, 0.438, 21.579], [4.652, 6.942, 23.159], [1.312, 9.825, 17.883], [6.333, 7.105, 19.741], [9.905, 8.096, 23.589], [8.153, 8.411, 21.776], [4.654, 8.41, 21.771], [9.889, 1.823, 19.825], [8.278, 1.944, 17.85], [4.65, 1.695, 23.162], [8.128, 9.563, 18.014], [4.663, 5.884, 19.391], [7.353, 6.935, 17.421], [6.545, 3.131, 18.119], [6.417, 9.78, 19.96], [1.147, 1.696, 23.161], [9.781, 8.218, 16.079], [1.146, 3.162, 21.769], [1.149, 6.946, 23.156], [2.779, 1.75, 19.724], [1.037, 4.544, 17.982], [9.863, 3.229, 18.395], [6.406, 0.405, 23.534], [4.649, 3.157, 21.767], [2.899, 5.653, 23.521], [9.902, 9.533, 22.063], [8.145, 5.688, 21.579], [2.898, 4.276, 22.057], [8.147, 3.161, 21.771], [1.141, 5.686, 21.576], [8.21, 4.446, 17.959], [2.983, 4.537, 19.75], [6.326, 4.52, 19.805], [10.117, 8.586, 17.883], [2.977, 7.05, 19.763], [2.9, 8.093, 23.587], [4.596, 2.347, 18.234], [4.656, 0.774, 19.511], [9.877, 4.58, 19.947], [6.4, 5.653, 23.535], [1.381, 7.316, 17.868], [6.4, 8.095, 23.593], [2.959, 8.547, 18.386], [6.405, 9.528, 22.065], [8.158, 0.438, 21.581], [1.094, 0.632, 19.469], [8.027, 5.91, 19.314], [6.398, 4.28, 22.062], [6.506, 1.736, 19.641], [9.897, 2.847, 23.589], [2.9, 0.404, 23.53], [8.151, 6.943, 23.163], [2.899, 2.845, 23.587], [4.524, 9.444, 13.967], [9.961, 9.781, 19.867], [1.152, 8.413, 21.765], [9.896, 5.654, 23.531], [2.903, 9.529, 22.062], [2.09, 1.028, 14.534], [8.366, 7.104, 15.463], [4.299, 8.539, 10.408], [1.437, 5.828, 15.398], [6.441, 7.698, 14.951], [4.675, 5.339, 12.629], [6.394, 1.045, 14.235], [5.988, 3.001, 16.116], [4.589, 7.366, 17.738], [2.884, 8.408, 13.109], [4.667, 9.865, 18.025], [5.615, 6.444, 16.227], [9.746, 7.008, 19.188], [4.56, 7.21, 13.014]]}, "structure_after_r2SCAN": {"cell_angstrom": [10.5, 10.5, 29.0], "elements": "O O Si O O O O Si Si O O Si O O O Si O O Si Si Si O O Si O O O Si O O Si Si O O O O O Si Si O O O Si Si O O Si O O Si O O O O O O O O O Si O Si Si O O O O Si Si O O Si O Hf O Hf O Hf Hf O O Hf Hf O O O O Hf O O O O O O O Hf O Hf O Hf O Hf O O Hf O O Hf O O O Hf O Hf O O O O O Hf O O O Hf O O O O Hf Hf O Hf Hf Hf O O O Hf O O O O O Hf Rb Mg Rb Rb O Mg Rb O O Mg O Mg O O", "tags": "01110100010100111001001000001100110001001010111011101010000110101111011111221112112122221122211211111212211122222222111112111212122112122221122211111111111111", "positions_angstrom": [[2.293, 9.936, 7.383], [7.956, 0.422, 9.957], [9.175, 5.369, 13.12], [10.445, 4.999, 12.124], [10.026, 10.475, 7.588], [6.784, 8.614, 12.343], [7.614, 9.796, 6.28], [3.198, 8.731, 6.789], [0.568, 2.601, 8.856], [3.89, 1.794, 12.872], [9.346, 1.275, 5.492], [5.571, 8.216, 13.5], [1.461, 1.271, 8.864], [9.196, 4.045, 5.623], [5.731, 3.274, 11.834], [6.685, 5.881, 9.932], [7.729, 7.07, 10.393], [6.15, 9.936, 8.435], [1.002, 10.329, 8.283], [7.276, 3.655, 11.506], [3.392, 6.002, 7.665], [3.493, 7.612, 7.942], [7.811, 4.589, 12.685], [0.441, 7.893, 5.989], [5.853, 1.203, 6.474], [0.282, 7.858, 7.63], [1.754, 5.787, 7.732], [6.083, 5.442, 6.931], [9.447, 8.787, 11.393], [5.402, 0.688, 10.89], [0.398, 6.431, 8.441], [9.341, 2.633, 6.412], [7.45, 4.419, 10.083], [3.73, 2.731, 10.322], [2.081, 8.043, 5.717], [0.166, 2.857, 7.314], [4.703, 9.292, 6.307], [2.994, 4.071, 9.872], [6.062, 10.117, 6.819], [10.09, 9.16, 5.407], [4.866, 4.911, 14.485], [6.029, 2.026, 8.934], [4.76, 3.722, 15.575], [9.2, 10.286, 6.183], [0.84, 9.466, 9.661], [1.478, 3.777, 9.402], [0.337, 9.66, 11.227], [9.614, 5.577, 7.845], [10.199, 0.668, 11.438], [4.605, 2.056, 11.533], [9.699, 2.484, 9.682], [6.267, 6.156, 8.374], [8.686, 6.936, 12.934], [4.55, 5.86, 6.464], [1.572, 9.542, 12.206], [10.116, 6.56, 5.477], [7.469, 5.895, 6.157], [5.995, 3.833, 6.934], [8.076, 2.392, 7.392], [6.392, 0.602, 9.598], [2.638, 5.037, 11.168], [9.087, 5.544, 6.268], [9.022, 1.427, 10.678], [3.85, 4.76, 8.635], [1.67, 6.91, 12.576], [3.252, 3.176, 15.745], [5.394, 5.863, 10.824], [1.196, 5.884, 11.493], [6.465, 2.39, 7.417], [8.101, 2.276, 11.688], [0.622, 6.461, 10.033], [8.147, 7.897, 11.737], [5.069, 4.583, 17.05], [8.265, 0.327, 18.924], [4.723, 0.2, 21.067], [8.215, 1.462, 22.646], [2.964, 9.549, 19.452], [1.171, 5.728, 18.905], [2.762, 2.924, 17.738], [6.461, 2.613, 23.075], [9.381, 5.269, 14.676], [6.415, 8.335, 17.805], [9.961, 4.048, 21.543], [1.09, 1.795, 17.348], [4.722, 5.45, 21.061], [9.968, 0.171, 23.02], [1.212, 0.205, 21.062], [4.717, 6.709, 22.643], [1.412, 9.604, 17.374], [6.401, 6.883, 19.253], [9.97, 7.863, 23.073], [8.218, 8.178, 21.26], [4.72, 8.177, 21.254], [9.955, 1.591, 19.311], [8.342, 1.694, 17.336], [4.716, 1.462, 22.646], [8.187, 9.319, 17.521], [4.734, 5.668, 18.927], [7.451, 6.675, 16.983], [6.617, 2.896, 17.643], [6.469, 9.553, 19.439], [1.212, 1.462, 22.644], [9.865, 8.142, 15.601], [1.212, 2.929, 21.253], [1.214, 6.713, 22.64], [2.847, 1.528, 19.238], [1.109, 4.308, 17.496], [9.928, 2.992, 17.889], [6.472, 0.172, 23.017], [4.715, 2.924, 21.251], [2.964, 5.42, 23.005], [9.968, 9.3, 21.546], [8.211, 5.455, 21.062], [2.963, 4.043, 21.54], [8.212, 2.928, 21.255], [1.206, 5.453, 21.06], [8.272, 4.197, 17.481], [3.056, 4.311, 19.253], [6.391, 4.288, 19.312], [10.22, 8.377, 17.416], [3.031, 6.829, 19.28], [2.965, 7.86, 23.071], [4.659, 2.089, 17.723], [4.722, 0.527, 18.999], [9.949, 4.345, 19.436], [6.466, 5.42, 23.019], [1.451, 7.082, 17.365], [6.465, 7.862, 23.076], [3.033, 8.307, 17.89], [6.471, 9.295, 21.548], [8.223, 0.204, 21.064], [1.171, 0.409, 18.958], [8.099, 5.675, 18.822], [6.464, 4.047, 21.545], [6.572, 1.502, 19.144], [9.963, 2.614, 23.073], [2.965, 0.171, 23.013], [8.217, 6.71, 22.647], [2.964, 2.612, 23.071], [4.531, 9.417, 13.769], [10.037, 9.554, 19.338], [1.217, 8.18, 21.249], [9.962, 5.421, 23.015], [2.968, 9.296, 21.546], [2.024, 0.879, 14.438], [8.418, 7.01, 15.154], [4.327, 8.508, 10.375], [1.56, 5.533, 15.03], [6.442, 7.658, 14.767], [4.681, 5.264, 12.513], [6.636, 0.787, 13.978], [6.071, 2.782, 15.632], [4.652, 7.106, 17.275], [2.872, 8.367, 13.026], [4.734, 9.623, 17.507], [5.705, 6.184, 15.841], [9.82, 6.774, 18.692], [4.496, 7.136, 12.935]]}, "run_times": ["melt and quench of 2 cells with the learned potential PET-MAD, 64 runs (158 atoms): 4,064 to 5,571 s each on 4 vCPUs (AMD EPYC).", "r²SCAN relaxation, 126 runs (158 atoms): 115 to 1,168 s each on 16 vCPUs (AMD EPYC, Intel Xeon).", "HSE06 single point, 4 runs (158 atoms): 514 to 966 s each on 16 vCPUs (AMD EPYC, Intel Xeon)."]}